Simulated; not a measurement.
{"formula": "CuNb3O8", "space_group": "P2_1/c", "property": "point defect", "of": {"defect": "Fe on Nb's site", "site": ["Nb", "4e", 0.2478, 0.7494, 0.4242]}, "method": {"name": "HSE06 supercell at one k-point, with the atoms held where r²SCAN left them after a search in PBEsol, and corrected for its size", "program": "VASP 6.6.1, with our DFT code for the band gap and the permittivities, and pydefect 0.10.1 for the correction", "known_error": "Twelve levels of V to Ni in five semiconductors, none an oxide or halide, lay 0.2 eV too near the valence band on average and up to 0.75."}, "notes": ["The remaining notes are on the crystal's structure and ground state.", "r²SCAN binds monovalent Cu in oxides too weakly against divalent Cu and the metal, by about 0.1 eV for each Cu atom in our test against measurement. So it makes Cu₂O unstable against CuO and Cu, though the real one is stable.", "r²SCAN puts Cu's and Ag's filled d levels too high, so such a compound's gap is typically 0.8 to 1.5 eV too narrow, and can close."], "caution": "Some of these results are doubtful; see the notes after them.", "structure": {"cell": {"a": 7.523, "b": 5.047, "c": 15.314, "beta": 107.35}, "sites": [["Cu", "4e", 0.2409, 0.244, 0.0801], ["Nb", "4e", 0.0164, 0.7448, 0.1645], ["Nb", "4e", 0.2478, 0.7494, 0.4242], ["Nb", "4e", 0.4911, 0.2378, 0.3324], ["O", "4e", 0.0032, 0.0692, 0.0987], ["O", "4e", 0.0849, 0.581, 0.7844], ["O", "4e", 0.1475, 0.0734, 0.4527], ["O", "4e", 0.2349, 0.6025, 0.1549], ["O", "4e", 0.2782, 0.0781, 0.8452], ["O", "4e", 0.3507, 0.6028, 0.5387], ["O", "4e", 0.416, 0.0724, 0.2182], ["O", "4e", 0.4585, 0.5737, 0.8995]], "relaxed_in": "r²SCAN", "starting_structure": "a calculated one from the Materials Project"}, "values": {}, "ground_state": {"method": "r²SCAN", "program": "our DFT code", "energy_above_hull_meV_per_atom": 18, "magnetic_order": "none"}, "notes_on_the_results": {"notes": ["Charges from −1 to −3 were calculated, in a supercell of 96 atoms whose images lie 9.1 Å apart. There, at one mean-value k-point, away from Γ, VASP relaxed 17 defect structures with PBEsol, and then, with r²SCAN, the best at each charge that the defect held. A relaxation stops, often at its first step in the second functional, once it is predicted to gain under 4 meV more in the first or 8 meV in the second, and that gain is counted. One that runs out of steps may have up to 50 meV left. The size correction (after Kumagai and Oba) uses a static permittivity of 28 to 54 by axis. Of three sites it is on the one that is lowest at a charge of −3, by 0.06 and 0.71 eV in PBEsol. Its other charges were started only there, and on another site its levels may differ.", "VASP then ran HSE06 on three of the defect's structures and on the perfect cell, with the atoms held. Those are the states that were stable in r²SCAN or might become so, with any other spin that lay lowest in PBEsol but that neither of the two could hold, and the hybrid hasn't tested any other charge. The valence-band top is the perfect cell's highest level, moved by r²SCAN's step from its k-point to the true top, and the gap of 1.8 eV is HSE06's by our DFT code.", "Its levels in HSE06 aren't settled, since not every run finished soundly.", "Counting from the valence-band top, the study from r²SCAN's energies, in the same gap, has (0/−1) not settled; (−1/−2) not settled; (−2/−3) at 1.35 eV. Not all of that study's levels are settled.", "These further numbers aren't settled. By HSE06's own states, at −2 and −3, (−2/−3) lies 0.64 eV below the conduction-band bottom."]}, "run_times": {"this_property": ["Our DFT code, r²SCAN single point (48 atoms, 18 k-points): 26 s on 4 vCPUs (AMD EPYC).", "Our DFT code, HSE06 single point with band energies (48 atoms, 32 k-points, bands at 2 k-points): 9.2 min on 32 vCPUs (AMD EPYC).", "Our DFT code, r²SCAN single point with band energies (48 atoms, 36 k-points, bands at 4 k-points): 18 s on 16 vCPUs (AMD EPYC).", "Our DFT code, r²SCAN DFPT Γ-point phonons, permittivity and Born charges with their ground state (48 atoms, 48 k-points, further k-points of its own for the field's response): 11 min on 16 vCPUs (AMD EPYC).", "pydefect, finite-size charge corrections, 23 runs: 2 to 4 s each on 4 vCPUs, summing to 55 s.", "Its runs, timed or not, include those on the perfect crystal, and the semilocal search for the defect's structures."]}}